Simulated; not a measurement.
{"formula": "Ba2TiAs3", "space_group": "Cmcm", "property": "orbital make-up of the electronic states", "method": {"name": "r²SCAN+rVV10, with Löwdin's projections of the states", "program": "our DFT code", "known_error": "In our tests on 61 crystals, our DFT code and VASP agreed within 0.05 eV on a centre and 1 point on a share nine times in ten, but another choice of orbitals often changes a share by 10 to 60% of itself, and typically moves a centre by 0.1 eV, or by 0.3 for an early metal's d and 0.7 for a metal's p."}, "notes": ["Our DFT code projects the states on free atoms' orbitals, made orthogonal by Löwdin's method, and our own script averages over energy, so counts and shares are approximate.", "A shell's centre is the mean energy of the middle 80% of its filled states, over all its element's atoms, and its marks are the means around their 10% and 90% points. Its count includes its share of the bonds, so a formally empty shell has one too.", "Energies are from the Fermi level, and states are counted down to −17 eV. A shell may have gaps between its marks, so its centre is a mean and needn't be a level. Weight in a distant band can pull a mark far out, and the centre too.", "Densities of states are of both spins, and are converged to about 5%, except beside narrow peaks and in dips. Those at the Fermi level are averaged over about 0.1 eV, so beside a steep edge they take in its tail.", "The rest of the states lies in shells that aren't named, such as most elements' outer s, or in no orbital, as between the atoms. Most metals' empty p shells aren't projected on, so their neighbours' counts and shares take in part of that weight.", "The empty d shell of Ba is projected on for the shares, and not for the counts.", "The d shell of Ba is wide enough to take in part of the neighbours' states, so its weight at the Fermi level can be too high.", "These states are calculated without spin–orbit coupling, which would split Ba 5p."], "caution": "The crystal's structure or ground state is in some doubt; see the notes after the results.", "structure": {"cell": {"a": 12.637, "b": 9.186, "c": 5.845}, "sites": [["Ba", "8g", 0.1482, 0.1673, 0.25], ["Ti", "4c", 0, 0.5952, 0.25], ["As", "4c", 0, 0.8584, 0.25], ["As", "8e", 0.3491, 0, 0]], "relaxed_in": "r²SCAN+rVV10", "starting_structure": "a calculated one from the Alexandria database"}, "values": {"filled_shells": {"Ba 5p": {"electrons_per_atom": 6.0, "centre_eV": -13.85, "lower_mark_eV": -14.3, "upper_mark_eV": -13.1}, "Ti 3d": {"electrons_per_atom": 2.8, "centre_eV": -2.15, "lower_mark_eV": -5.7, "upper_mark_eV": -0.7}, "As 4s": {"electrons_per_atom": 1.7, "centre_eV": -10.36, "lower_mark_eV": -12.1, "upper_mark_eV": -8.5}, "As 4p": {"electrons_per_atom": 4.3, "centre_eV": -2.39, "lower_mark_eV": -4.5, "upper_mark_eV": -1.2}}, "states_at_the_fermi_level_per_eV_per_atom": 0.28, "mean_states_per_eV_per_atom_in_ranges_from_the_fermi_level": {"−1.5 to 0 eV": 0.4, "−0.3 to 0 eV": 0.19, "0 to 0.3 eV": 0.29, "0 to 1.5 eV": 0.48}, "shares_at_the_fermi_level_percent": {"Ti 3d": 60, "As 4p": 21, "Ba 5d": 13, "As 4s": 1, "the rest": 5}, "states_at_the_fermi_level_per_eV_per_atom_of_its_element": {"Ba 5d": 0.11, "Ti 3d": 1.01, "As 4s": 0.006, "As 4p": 0.12}}, "ground_state": {"method": "r²SCAN+rVV10", "program": "our DFT code", "energy_above_hull_meV_per_atom": 0, "magnetic_order": "antiferromagnetic", "kind_of_order_is_decided_in_this_method": false}, "notes_on_the_results": {"notes": ["Within 1.5 eV of the Fermi level the density of states, per eV and atom and averaged over about 0.1 eV, is highest (1.31) at the lower end of that range. Within 1.5 eV of the Fermi level it is lowest (0.12) at −0.35 eV.", "The remaining notes are on the crystal's structure and ground state.", "The magnetic order is undecided, since the lowest states are too close to rank with confidence. Only some starts reach its moments, and DFT often gives such a metal moments that the real one lacks, so this one's may not be real."]}, "run_times": {"this_property": ["Our DFT code, r²SCAN+rVV10 single point with density of states, 6 runs (24 atoms, 462-point k-mesh for the density of states, spin-polarised): from 5.2 min (72 k-points) to 10 min (270 k-points) on 16 vCPUs (AMD EPYC), summing to 39 min.", "Of these, the runs added for the analysis of the shells (methods run: r²SCAN+rVV10) used 5.9 vCPU-hours.", "Of these, the runs added for the analysis of the Fermi level (methods run: r²SCAN+rVV10) used 4.4 vCPU-hours.", "A calculation may also rest on runs that weren't added for it."]}}